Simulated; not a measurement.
{"formula": "Y2IrPd3Ge4", "space_group": "P-4m2", "property": "electric field gradients and quadrupole couplings", "method": {"name": "r²SCAN", "program": "our DFT code", "known_error": "These runs use's own PAW data, which differ from the ground state's."}, "notes": ["The gradients are for atoms at rest. Vzz is the tensor's principal value of largest size. A coupling is the size of eQVzz/h, for the isotope's tabulated quadrupole moment Q (Stone, IAEA, INDC(NDS)-0833, 2021). A site's number counts its element's sites in the structure's order.", "Spin–orbit coupling is left out, which can move the gradients at and beside Ir. In our tests it moved some heavy elements' by next to nothing, and Bi's in Bi₂Se₃ by over half."], "caution": "Some of these results are doubtful; see the notes after them.", "structure": {"cell": {"a": 4.113, "c": 10.659}, "sites": [["Y", "2g", 0, 0.5, 0.2449], ["Ir", "1a", 0, 0, 0], ["Pd", "1b", 0.5, 0.5, 0], ["Pd", "2g", 0, 0.5, 0.6393], ["Ge", "1c", 0.5, 0.5, 0.5], ["Ge", "1d", 0, 0, 0.5], ["Ge", "2g", 0, 0.5, 0.8664]], "relaxed_in": "r²SCAN", "starting_structure": "a calculated one from the Alexandria database"}, "values": {"sites": {"Y": {"Vzz_1e21_V_per_m2": 2.38, "asymmetry": 0.19}, "Ir": {"Vzz_1e21_V_per_m2": -9.97, "asymmetry": 0.0, "Vzz_axis": "along c", "isotope": "191Ir", "quadrupole_coupling_size_MHz": 197, "highest_NQR_line_MHz": 98.3}, "Pd1": {"Vzz_1e21_V_per_m2": 0.69, "asymmetry": 0.0, "isotope": "105Pd", "quadrupole_coupling_size_MHz": 11.0, "highest_NQR_line_MHz": 3.29}, "Pd2": {"Vzz_1e21_V_per_m2": -2.24, "asymmetry": 0.09, "isotope": "105Pd", "quadrupole_coupling_size_MHz": 35.7, "highest_NQR_line_MHz": 10.7}, "Ge1": {"Vzz_1e21_V_per_m2": -8.07, "asymmetry": 0.0, "isotope": "73Ge", "quadrupole_coupling_size_MHz": 38.3, "highest_NQR_line_MHz": 6.38}, "Ge2": {"Vzz_1e21_V_per_m2": -8.5, "asymmetry": 0.0, "isotope": "73Ge", "quadrupole_coupling_size_MHz": 40.3, "highest_NQR_line_MHz": 6.72}, "Ge3": {"Vzz_1e21_V_per_m2": 4.34, "asymmetry": 0.75, "isotope": "73Ge", "quadrupole_coupling_size_MHz": 20.6, "highest_NQR_line_MHz": 3.27}}}, "ground_state": {"method": "r²SCAN", "program": "our DFT code", "energy_above_hull_meV_per_atom": 46, "magnetic_order": "none"}, "notes_on_the_results": {"notes": ["By Löwdin's projections in our DFT code, Ir's d orbitals hold 8.09 electrons, and dxy + dx²−y² − (dxz + dyz)/2 − dz² is −0.06, with z along the axis of Vzz. These counts move charge from anions to cations, so they compare only between sites with like neighbours, and to about 0.03 electron. A positive imbalance makes Vzz more positive, but uneven p orbitals, which aren't counted, often outweigh it.", "The gradient at Pd1 and Pd2 is what is left of large parts that cancel. In our repeats of gradients over 0.3 × 10²¹ V/m² that passed our other checks, our DFT code's and VASP's sizes differed by over a quarter at 3 of 36 sites of Pd.", "The gradient at Ir is less sure than the known error says.", "At Y, Pd1, Pd2, Ge1, Ge2 and Ge3, a coarser mesh of k-points may change the gradient by up to a quarter, or by 0.04 × 10²¹ V/m² where it is small.", "The remaining notes are on the crystal's structure and ground state.", "Another structure of this formula, one built by analogy with a form of La₂IrPd₃Ge₄, in space group P4mm, lies 18 meV per atom below the crystal."]}, "run_times": {"this_property": ["Our DFT code, r²SCAN single point with electric field gradients (10 atoms, 2,250 k-points): 92 s on 4 vCPUs (Intel Xeon).", "Our DFT code, r²SCAN single point with electric field gradients on a coarser k-mesh as a check (10 atoms, 968 k-points): 79 s on 4 vCPUs (Intel Xeon).", "Our DFT code, r²SCAN single point (10 atoms, 486 k-points): 75 s on 4 vCPUs (Intel Xeon).", "Together these used 16 vCPU-minutes."]}}